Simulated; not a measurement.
{"series": "Added H atoms in amorphous In–Zn oxide (In:Zn = 1:5)", "what_changes": "the site", "about": "These values are gathered from the members' own records, and the series may have further members that aren't given here. A pair of members is compared in the methods that have both. The methods disagree on it if two put it in opposite orders, each by more than any stated margin, and it's otherwise too close to tell if one is within that margin. Signs are counted likewise. A percentage is null where the mean size is within the margin. Agreement between methods doesn't show that they're right.", "quantities": [{"quantity": "the level (+1/−1) from the conduction edge, in eV", "methods_and_checks": ["Plane-wave PAW DFT, in periodic amorphous cells of about 72 metal atoms that a learned potential quenched and r²SCAN relaxed. r²SCAN found the structures, and the hybrids are single points there. DD-PBE0 has 1/ε∞ of exact exchange, and HISS is a double range-separated hybrid. \"HSE06, relaxed\" is no single point, but has each structure converged again in HSE06. At each charge DFT relaxed starting structures about the site, and for a full shell that stayed there a learned potential proposed more. The lowest form at the site was taken, which needn't be the lowest in the cell. Where hops were searched, it then settled, step by step, into any lower minimum that it reaches with its electrons kept, either over less than 0.2 eV or, if that minimum is no hop away, by a way no higher than its lowest hop. Values are for the settled form unless they say otherwise. H was searched throughout one sphere, of radius 3.5 Å about an O, so its forms lie at different places. At +1 it's a hydroxyl. At −1 it was searched as H⁻ on metal, and separately as a hydroxyl beside two electrons that metals trap within 4.2 Å of the H, and a level takes the lower of those in each method unless it says otherwise. That second search mostly began by drawing two metals together as the O between them made way. It had no learned potential, hops or settling, so how fast its form arises is unknown, and charge 0 wasn't started from it. A formation energy has the Fermi level at the conduction edge, counts O from ½O₂ and H from ½H₂ at rest, and has Kumagai and Oba's correction for a charge's images. A level (q/q′) is the Fermi level at which those charges tie. Levels are counted from the same method's conduction edge in the perfect cell, with its atoms at rest, so a negative one is in the gap and a positive one in the band. A site that has no such form, as one that traps nothing, has no value. From each method's conduction edge, 29 levels lay on average 0.57 eV higher in r²SCAN than in the RPA with G₀W₀'s edge, and 0.40 higher in HSE06 (19 and 14% of G₀W₀'s gap). DD-PBE0's and HISS's differed from the RPA's by 2 and 5% of it (root mean squares), though their gaps are 17% wider. In a larger sample r²SCAN's offset from the RPA was about 60% greater in Ga₂O₃ than in In-rich films, and HSE06's 35% (from seven and eight levels), so both probably understate a fall in levels with Ga. Shallow forms may ionise in a larger cell, and are commonest in films with little Ga. We found no measured thermodynamic level or formation energy of this defect in an amorphous film, so those and their trends with composition are unchecked. r²SCAN and HSE06 make H a shallow donor in crystalline ZnO, In₂O₃ and β-Ga₂O₃, as H or muonium is observed to be, while DD-PBE0 and HISS put its (+1/−1) level 0.3 eV under β-Ga₂O₃'s conduction edge. In dense amorphous InGaZnO₄ each method makes the lowest H⁺ stabler than the lowest H⁻ up to the conduction edge, in all eight cells, and in HSE06 no neutral atom was stable at any of 58 sites, as measured carriers and muons imply. A hydroxyl beside two trapped electrons, which was searched after that check, is stabler than the cell's lowest H⁺ at the edge in one of them in DD-PBE0 and HISS, and in none in r²SCAN or HSE06. With no bar set, H⁻'s filled level there (at the 50 or so sites where it stood out from the valence band) was on average 27% shallower in HSE06 than a measured state that grows with H but may be OH's, and 3 to 6% deeper in HISS and DD-PBE0. Five of hydrogen's harmonic wavenumbers in crystalline ZnO and In₂O₃ were 5.3% from measured ones in r²SCAN (root mean square, with the stretches' anharmonicity taken out), which just misses our bar of 5%. HSE06's gap of amorphous InGaZnO₄ is 21% under measured ones, and DD-PBE0's and HISS's are 8 to 9% over."], "members": [{"member": "cell 1, site 129", "r²SCAN": 1.12, "HSE06": 0.96, "DD-PBE0": 0.64, "HISS": 0.63, "HSE06, relaxed": 0.93}, {"member": "cell 1, site 131", "note": "Its trapped form is shallow in r²SCAN.", "r²SCAN": 1.0, "HSE06": 0.84, "DD-PBE0": 0.54, "HISS": 0.66, "HSE06, relaxed": 0.82}, {"member": "cell 1, site 141", "note": "Its trapped form is shallow in r²SCAN.", "r²SCAN": 0.96, "HSE06": 0.75, "DD-PBE0": 0.44, "HISS": 0.46, "HSE06, relaxed": 0.72}, {"member": "cell 1, site 148", "note": "Its trapped form is shallow in r²SCAN.", "r²SCAN": 1.27, "HSE06": 1.08, "DD-PBE0": 0.77, "HISS": 0.89, "HSE06, relaxed": 1.06}, {"member": "cell 2, site 101", "r²SCAN": 1.18, "HSE06": 1.02, "DD-PBE0": 0.71, "HISS": 0.68, "HSE06, relaxed": 1.01}, {"member": "cell 2, site 143", "r²SCAN": 1.21, "HSE06": 1.02, "DD-PBE0": 0.7, "HISS": 0.67, "HSE06, relaxed": 1.0}, {"member": "cell 2, site 79", "r²SCAN": 1.31, "HSE06": 1.16, "DD-PBE0": 0.84, "HISS": 0.81, "HSE06, relaxed": 1.14}, {"member": "cell 2, site 94", "note": "Its trapped form is shallow in r²SCAN.", "r²SCAN": 1.2, "HSE06": 1.07, "DD-PBE0": 0.76, "HISS": 0.83, "HSE06, relaxed": 1.05}, {"member": "cell 3, site 128", "note": "Its trapped form is shallow in r²SCAN.", "r²SCAN": 1.2, "HSE06": 1.0, "DD-PBE0": 0.68, "HISS": 0.63, "HSE06, relaxed": 0.97}, {"member": "cell 3, site 145", "note": "Its trapped form is shallow in r²SCAN.", "r²SCAN": 0.66, "HSE06": 0.46, "DD-PBE0": 0.14, "HISS": 0.14, "HSE06, relaxed": 0.44}, {"member": "cell 3, site 78", "note": "Its trapped form is shallow in r²SCAN.", "r²SCAN": 0.77, "HSE06": 0.57, "DD-PBE0": 0.25, "HISS": 0.28, "HSE06, relaxed": 0.55}, {"member": "cell 3, site 88", "note": "Its trapped form is shallow in r²SCAN.", "r²SCAN": 0.99, "HSE06": 0.81, "DD-PBE0": 0.49, "HISS": 0.47, "HSE06, relaxed": 0.79}, {"member": "cell 4, site 113", "r²SCAN": 0.98, "HSE06": 0.87, "DD-PBE0": 0.56, "HISS": 0.63, "HSE06, relaxed": 0.83}, {"member": "cell 4, site 115", "note": "Its trapped form is shallow in r²SCAN.", "r²SCAN": 1.05, "HSE06": 0.9, "DD-PBE0": 0.6, "HISS": 0.73, "HSE06, relaxed": 0.87}, {"member": "cell 4, site 76", "note": "Its trapped form is shallow in r²SCAN.", "r²SCAN": 0.93, "HSE06": 0.69, "DD-PBE0": 0.37, "HISS": 0.26, "HSE06, relaxed": 0.66}, {"member": "cell 4, site 79", "note": "Its trapped form is shallow in r²SCAN.", "r²SCAN": 0.79, "HSE06": 0.62, "HISS": 0.43, "HSE06, relaxed": 0.6}, {"member": "cell 5, site 104", "note": "Its trapped form is shallow in r²SCAN.", "r²SCAN": 1.08, "DD-PBE0": 0.65, "HISS": 0.74, "HSE06, relaxed": 0.93}, {"member": "cell 5, site 147", "HSE06": 0.79, "DD-PBE0": 0.47, "HISS": 0.37, "HSE06, relaxed": 0.76}, {"member": "cell 5, site 81", "r²SCAN": 0.81, "HSE06": 0.69, "DD-PBE0": 0.37, "HSE06, relaxed": 0.66}, {"member": "cell 5, site 98", "note": "Its trapped form is shallow in r²SCAN.", "r²SCAN": 0.8, "HSE06": 0.63, "HSE06, relaxed": 0.6}, {"member": "cell 6, site 103", "r²SCAN": 0.91, "HSE06": 0.73, "DD-PBE0": 0.41}, {"member": "cell 6, site 120", "note": "Its trapped form is shallow in r²SCAN.", "r²SCAN": 0.83, "HSE06": 0.66, "DD-PBE0": 0.36, "HISS": 0.5, "HSE06, relaxed": 0.64}, {"member": "cell 6, site 72", "note": "Its trapped form is shallow in r²SCAN.", "r²SCAN": 1.09, "HSE06": 0.9, "DD-PBE0": 0.59, "HISS": 0.59, "HSE06, relaxed": 0.88}, {"member": "cell 6, site 99", "r²SCAN": 0.92, "HSE06": 0.74, "DD-PBE0": 0.42, "HSE06, relaxed": 0.71}]}, {"quantity": "the level (+1/−1) from the conduction edge once each charge has made the most downhill of its lowest few hops, if any, in eV", "methods_and_checks": ["Plane-wave PAW DFT, in periodic amorphous cells of about 72 metal atoms that a learned potential quenched and r²SCAN relaxed. r²SCAN found the structures, and the hybrids are single points there. DD-PBE0 has 1/ε∞ of exact exchange, and HISS is a double range-separated hybrid. \"HSE06, relaxed\" is no single point, but has each structure converged again in HSE06. At each charge DFT relaxed starting structures about the site, and for a full shell that stayed there a learned potential proposed more. The lowest form at the site was taken, which needn't be the lowest in the cell. Where hops were searched, it then settled, step by step, into any lower minimum that it reaches with its electrons kept, either over less than 0.2 eV or, if that minimum is no hop away, by a way no higher than its lowest hop. Values are for the settled form unless they say otherwise. H was searched throughout one sphere, of radius 3.5 Å about an O, so its forms lie at different places. At +1 it's a hydroxyl. At −1 it was searched as H⁻ on metal, and separately as a hydroxyl beside two electrons that metals trap within 4.2 Å of the H, and a level takes the lower of those in each method unless it says otherwise. That second search mostly began by drawing two metals together as the O between them made way. It had no learned potential, hops or settling, so how fast its form arises is unknown, and charge 0 wasn't started from it. A formation energy has the Fermi level at the conduction edge, counts O from ½O₂ and H from ½H₂ at rest, and has Kumagai and Oba's correction for a charge's images. A level (q/q′) is the Fermi level at which those charges tie. Levels are counted from the same method's conduction edge in the perfect cell, with its atoms at rest, so a negative one is in the gap and a positive one in the band. A site that has no such form, as one that traps nothing, has no value. From each method's conduction edge, 29 levels lay on average 0.57 eV higher in r²SCAN than in the RPA with G₀W₀'s edge, and 0.40 higher in HSE06 (19 and 14% of G₀W₀'s gap). DD-PBE0's and HISS's differed from the RPA's by 2 and 5% of it (root mean squares), though their gaps are 17% wider. In a larger sample r²SCAN's offset from the RPA was about 60% greater in Ga₂O₃ than in In-rich films, and HSE06's 35% (from seven and eight levels), so both probably understate a fall in levels with Ga. Shallow forms may ionise in a larger cell, and are commonest in films with little Ga. We found no measured thermodynamic level or formation energy of this defect in an amorphous film, so those and their trends with composition are unchecked. r²SCAN and HSE06 make H a shallow donor in crystalline ZnO, In₂O₃ and β-Ga₂O₃, as H or muonium is observed to be, while DD-PBE0 and HISS put its (+1/−1) level 0.3 eV under β-Ga₂O₃'s conduction edge. In dense amorphous InGaZnO₄ each method makes the lowest H⁺ stabler than the lowest H⁻ up to the conduction edge, in all eight cells, and in HSE06 no neutral atom was stable at any of 58 sites, as measured carriers and muons imply. A hydroxyl beside two trapped electrons, which was searched after that check, is stabler than the cell's lowest H⁺ at the edge in one of them in DD-PBE0 and HISS, and in none in r²SCAN or HSE06. With no bar set, H⁻'s filled level there (at the 50 or so sites where it stood out from the valence band) was on average 27% shallower in HSE06 than a measured state that grows with H but may be OH's, and 3 to 6% deeper in HISS and DD-PBE0. Five of hydrogen's harmonic wavenumbers in crystalline ZnO and In₂O₃ were 5.3% from measured ones in r²SCAN (root mean square, with the stretches' anharmonicity taken out), which just misses our bar of 5%. HSE06's gap of amorphous InGaZnO₄ is 21% under measured ones, and DD-PBE0's and HISS's are 8 to 9% over."], "members": [{"member": "cell 1, site 129", "r²SCAN": 1.12, "HSE06": 0.96, "DD-PBE0": 0.64, "HISS": 0.63, "HSE06, relaxed": 0.93}, {"member": "cell 1, site 131", "note": "Its trapped form is shallow in r²SCAN.", "r²SCAN": 0.68, "HSE06": 0.52, "DD-PBE0": 0.21, "HISS": 0.3, "HSE06, relaxed": 0.5}, {"member": "cell 1, site 141", "note": "Its trapped form is shallow in r²SCAN.", "r²SCAN": 0.96, "HSE06": 0.75, "DD-PBE0": 0.44, "HISS": 0.46, "HSE06, relaxed": 0.72}, {"member": "cell 1, site 148", "note": "Its trapped form is shallow in r²SCAN.", "r²SCAN": 1.27, "HSE06": 1.08, "DD-PBE0": 0.77, "HISS": 0.89, "HSE06, relaxed": 1.06}, {"member": "cell 2, site 101", "r²SCAN": 1.18, "HSE06": 1.02, "DD-PBE0": 0.71, "HISS": 0.68, "HSE06, relaxed": 1.01}, {"member": "cell 2, site 143", "r²SCAN": 1.3, "HSE06": 1.15, "DD-PBE0": 0.84, "HISS": 0.88, "HSE06, relaxed": 1.13}, {"member": "cell 2, site 79", "r²SCAN": 1.31, "HSE06": 1.16, "DD-PBE0": 0.84, "HISS": 0.81, "HSE06, relaxed": 1.14}, {"member": "cell 2, site 94", "note": "Its trapped form is shallow in r²SCAN.", "r²SCAN": 1.2, "HSE06": 1.07, "DD-PBE0": 0.76, "HISS": 0.83, "HSE06, relaxed": 1.05}, {"member": "cell 3, site 128", "note": "Its trapped form is shallow in r²SCAN.", "r²SCAN": 1.2, "HSE06": 1.0, "DD-PBE0": 0.68, "HISS": 0.63, "HSE06, relaxed": 0.97}, {"member": "cell 3, site 145", "note": "Its trapped form is shallow in r²SCAN.", "r²SCAN": 0.54, "DD-PBE0": 0.01, "HISS": 0.05, "HSE06, relaxed": 0.29}, {"member": "cell 3, site 78", "note": "Its trapped form is shallow in r²SCAN.", "r²SCAN": 0.91, "HSE06": 0.7, "DD-PBE0": 0.38, "HISS": 0.42, "HSE06, relaxed": 0.68}, {"member": "cell 3, site 88", "note": "Its trapped form is shallow in r²SCAN.", "r²SCAN": 0.99, "HSE06": 0.81, "DD-PBE0": 0.49, "HISS": 0.47, "HSE06, relaxed": 0.79}, {"member": "cell 4, site 113", "r²SCAN": 0.98, "HSE06": 0.87, "DD-PBE0": 0.56, "HISS": 0.57, "HSE06, relaxed": 0.83}, {"member": "cell 4, site 115", "note": "Its trapped form is shallow in r²SCAN.", "r²SCAN": 1.05, "HSE06": 0.9, "DD-PBE0": 0.6, "HISS": 0.73, "HSE06, relaxed": 0.87}, {"member": "cell 4, site 76", "note": "Its trapped form is shallow in r²SCAN.", "r²SCAN": 1.02, "HSE06": 0.78, "DD-PBE0": 0.47, "HISS": 0.37, "HSE06, relaxed": 0.76}, {"member": "cell 4, site 79", "note": "Its trapped form is shallow in r²SCAN.", "r²SCAN": 0.79, "HSE06": 0.62, "HISS": 0.43, "HSE06, relaxed": 0.6}, {"member": "cell 5, site 104", "note": "Its trapped form is shallow in r²SCAN.", "r²SCAN": 1.08, "DD-PBE0": 0.65, "HISS": 0.74, "HSE06, relaxed": 0.93}, {"member": "cell 5, site 147", "HSE06": 0.79, "DD-PBE0": 0.47, "HISS": 0.37, "HSE06, relaxed": 0.76}, {"member": "cell 5, site 81", "r²SCAN": 0.81, "HSE06": 0.69, "DD-PBE0": 0.37, "HSE06, relaxed": 0.66}, {"member": "cell 5, site 98", "note": "Its trapped form is shallow in r²SCAN.", "r²SCAN": 0.8, "HSE06": 0.63, "HSE06, relaxed": 0.6}, {"member": "cell 6, site 103", "r²SCAN": 0.91, "HSE06": 0.73, "DD-PBE0": 0.41}, {"member": "cell 6, site 120", "note": "Its trapped form is shallow in r²SCAN.", "r²SCAN": 0.83, "HSE06": 0.66, "DD-PBE0": 0.36, "HISS": 0.5, "HSE06, relaxed": 0.64}, {"member": "cell 6, site 72", "note": "Its trapped form is shallow in r²SCAN.", "r²SCAN": 1.09, "HSE06": 0.9, "DD-PBE0": 0.59, "HISS": 0.59, "HSE06, relaxed": 0.88}, {"member": "cell 6, site 99", "r²SCAN": 0.92, "HSE06": 0.74, "DD-PBE0": 0.42, "HSE06, relaxed": 0.71}]}, {"quantity": "the formation energy at charge +1, in eV", "methods_and_checks": ["Plane-wave PAW DFT, in periodic amorphous cells of about 72 metal atoms that a learned potential quenched and r²SCAN relaxed. r²SCAN found the structures, and the hybrids are single points there. DD-PBE0 has 1/ε∞ of exact exchange, and HISS is a double range-separated hybrid. \"HSE06, relaxed\" is no single point, but has each structure converged again in HSE06. At each charge DFT relaxed starting structures about the site, and for a full shell that stayed there a learned potential proposed more. The lowest form at the site was taken, which needn't be the lowest in the cell. Where hops were searched, it then settled, step by step, into any lower minimum that it reaches with its electrons kept, either over less than 0.2 eV or, if that minimum is no hop away, by a way no higher than its lowest hop. Values are for the settled form unless they say otherwise. H was searched throughout one sphere, of radius 3.5 Å about an O, so its forms lie at different places. At +1 it's a hydroxyl. At −1 it was searched as H⁻ on metal, and separately as a hydroxyl beside two electrons that metals trap within 4.2 Å of the H, and a level takes the lower of those in each method unless it says otherwise. That second search mostly began by drawing two metals together as the O between them made way. It had no learned potential, hops or settling, so how fast its form arises is unknown, and charge 0 wasn't started from it. A formation energy has the Fermi level at the conduction edge, counts O from ½O₂ and H from ½H₂ at rest, and has Kumagai and Oba's correction for a charge's images. A level (q/q′) is the Fermi level at which those charges tie. Levels are counted from the same method's conduction edge in the perfect cell, with its atoms at rest, so a negative one is in the gap and a positive one in the band. A site that has no such form, as one that traps nothing, has no value. From each method's conduction edge, 29 levels lay on average 0.57 eV higher in r²SCAN than in the RPA with G₀W₀'s edge, and 0.40 higher in HSE06 (19 and 14% of G₀W₀'s gap). DD-PBE0's and HISS's differed from the RPA's by 2 and 5% of it (root mean squares), though their gaps are 17% wider. In a larger sample r²SCAN's offset from the RPA was about 60% greater in Ga₂O₃ than in In-rich films, and HSE06's 35% (from seven and eight levels), so both probably understate a fall in levels with Ga. Shallow forms may ionise in a larger cell, and are commonest in films with little Ga. We found no measured thermodynamic level or formation energy of this defect in an amorphous film, so those and their trends with composition are unchecked. r²SCAN and HSE06 make H a shallow donor in crystalline ZnO, In₂O₃ and β-Ga₂O₃, as H or muonium is observed to be, while DD-PBE0 and HISS put its (+1/−1) level 0.3 eV under β-Ga₂O₃'s conduction edge. In dense amorphous InGaZnO₄ each method makes the lowest H⁺ stabler than the lowest H⁻ up to the conduction edge, in all eight cells, and in HSE06 no neutral atom was stable at any of 58 sites, as measured carriers and muons imply. A hydroxyl beside two trapped electrons, which was searched after that check, is stabler than the cell's lowest H⁺ at the edge in one of them in DD-PBE0 and HISS, and in none in r²SCAN or HSE06. With no bar set, H⁻'s filled level there (at the 50 or so sites where it stood out from the valence band) was on average 27% shallower in HSE06 than a measured state that grows with H but may be OH's, and 3 to 6% deeper in HISS and DD-PBE0. Five of hydrogen's harmonic wavenumbers in crystalline ZnO and In₂O₃ were 5.3% from measured ones in r²SCAN (root mean square, with the stretches' anharmonicity taken out), which just misses our bar of 5%. HSE06's gap of amorphous InGaZnO₄ is 21% under measured ones, and DD-PBE0's and HISS's are 8 to 9% over."], "members": [{"member": "cell 1, site 129", "note": "Its own metals are Zn3.", "r²SCAN": -1.25, "HSE06": -1.09, "DD-PBE0": -0.78, "HISS": -0.84, "HSE06, relaxed": -1.07}, {"member": "cell 1, site 131", "note": "Its own metals are Zn3.", "HSE06": -0.83, "DD-PBE0": -0.52, "HISS": -0.65, "HSE06, relaxed": -0.81}, {"member": "cell 1, site 141", "note": "Its own metals are InZn2.", "r²SCAN": -1.5, "HSE06": -1.29, "DD-PBE0": -0.98, "HSE06, relaxed": -1.27}, {"member": "cell 1, site 148", "note": "Its own metals are Zn3.", "r²SCAN": -1.37, "HSE06": -1.22, "DD-PBE0": -0.92, "HISS": -0.99, "HSE06, relaxed": -1.2}, {"member": "cell 2, site 101", "note": "Its own metals are Zn3.", "r²SCAN": -1.06, "HSE06": -0.9, "DD-PBE0": -0.6, "HISS": -0.68, "HSE06, relaxed": -0.89}, {"member": "cell 2, site 143", "note": "Its own metals are Zn3.", "r²SCAN": -0.82, "HSE06": -0.66, "DD-PBE0": -0.35, "HISS": -0.44, "HSE06, relaxed": -0.64}, {"member": "cell 2, site 79", "note": "Its own metals are Zn3.", "r²SCAN": -1.16, "HSE06": -1.05, "DD-PBE0": -0.74, "HISS": -0.81, "HSE06, relaxed": -1.04}, {"member": "cell 2, site 94", "note": "Its own metals are Zn3.", "r²SCAN": -1.1, "HSE06": -1.02, "DD-PBE0": -0.72, "HISS": -0.82, "HSE06, relaxed": -1.01}, {"member": "cell 3, site 128", "note": "Its own metals are InZn2.", "r²SCAN": -0.94, "HSE06": -0.72, "DD-PBE0": -0.41, "HSE06, relaxed": -0.7}, {"member": "cell 3, site 145", "note": "Its own metals are Zn3.", "r²SCAN": -0.9, "HSE06": -0.76, "HISS": -0.6, "HSE06, relaxed": -0.74}, {"member": "cell 3, site 78", "note": "Its own metals are Zn3.", "r²SCAN": -1.0, "HSE06": -0.84, "DD-PBE0": -0.53, "HISS": -0.56, "HSE06, relaxed": -0.83}, {"member": "cell 3, site 88", "note": "Its own metals are Zn3.", "r²SCAN": -1.26, "HSE06": -1.16, "DD-PBE0": -0.85, "HISS": -0.93, "HSE06, relaxed": -1.14}, {"member": "cell 4, site 113", "note": "Its own metals are Zn3.", "r²SCAN": -1.19, "HSE06": -1.03, "DD-PBE0": -0.72, "HISS": -0.79, "HSE06, relaxed": -1.0}, {"member": "cell 4, site 115", "note": "Its own metals are InZn2.", "r²SCAN": -1.23, "HSE06": -1.09, "DD-PBE0": -0.79, "HISS": -0.9, "HSE06, relaxed": -1.06}, {"member": "cell 4, site 76", "note": "Its own metals are InZn2.", "r²SCAN": -0.79, "HSE06": -0.6, "DD-PBE0": -0.29, "HISS": -0.29, "HSE06, relaxed": -0.57}, {"member": "cell 4, site 79", "note": "Its own metals are Zn3.", "HSE06": -0.8, "DD-PBE0": -0.5, "HISS": -0.63, "HSE06, relaxed": -0.78}, {"member": "cell 5, site 104", "note": "Its own metals are Zn3.", "r²SCAN": -1.13, "HSE06": -0.98, "DD-PBE0": -0.67, "HISS": -0.66, "HSE06, relaxed": -0.96}, {"member": "cell 5, site 147", "note": "Its own metals are In2Zn.", "r²SCAN": -0.97, "HSE06": -0.84, "DD-PBE0": -0.53, "HISS": -0.55, "HSE06, relaxed": -0.82}, {"member": "cell 5, site 81", "note": "Its own metals are Zn3.", "r²SCAN": -0.74, "HSE06": -0.62, "HISS": -0.43, "HSE06, relaxed": -0.6}, {"member": "cell 5, site 98", "note": "Its own metals are Zn3.", "r²SCAN": -0.93, "HSE06": -0.77, "DD-PBE0": -0.46, "HSE06, relaxed": -0.75}, {"member": "cell 6, site 103", "note": "Its own metals are Zn3.", "r²SCAN": -0.96, "HSE06": -0.76, "HISS": -0.4, "HSE06, relaxed": -0.74}, {"member": "cell 6, site 120", "note": "Its own metals are Zn3.", "HSE06": -0.82, "DD-PBE0": -0.52, "HISS": -0.61, "HSE06, relaxed": -0.8}, {"member": "cell 6, site 72", "note": "Its own metals are InZn2.", "r²SCAN": -1.21, "HSE06": -1.01, "DD-PBE0": -0.7, "HISS": -0.65, "HSE06, relaxed": -1.01}, {"member": "cell 6, site 99", "note": "Its own metals are Zn3.", "r²SCAN": -1.15, "HSE06": -0.91, "DD-PBE0": -0.6, "HISS": -0.58, "HSE06, relaxed": -0.88}]}, {"quantity": "the formation energy at charge −1, in eV", "methods_and_checks": ["Plane-wave PAW DFT, in periodic amorphous cells of about 72 metal atoms that a learned potential quenched and r²SCAN relaxed. r²SCAN found the structures, and the hybrids are single points there. DD-PBE0 has 1/ε∞ of exact exchange, and HISS is a double range-separated hybrid. \"HSE06, relaxed\" is no single point, but has each structure converged again in HSE06. At each charge DFT relaxed starting structures about the site, and for a full shell that stayed there a learned potential proposed more. The lowest form at the site was taken, which needn't be the lowest in the cell. Where hops were searched, it then settled, step by step, into any lower minimum that it reaches with its electrons kept, either over less than 0.2 eV or, if that minimum is no hop away, by a way no higher than its lowest hop. Values are for the settled form unless they say otherwise. H was searched throughout one sphere, of radius 3.5 Å about an O, so its forms lie at different places. At +1 it's a hydroxyl. At −1 it was searched as H⁻ on metal, and separately as a hydroxyl beside two electrons that metals trap within 4.2 Å of the H, and a level takes the lower of those in each method unless it says otherwise. That second search mostly began by drawing two metals together as the O between them made way. It had no learned potential, hops or settling, so how fast its form arises is unknown, and charge 0 wasn't started from it. A formation energy has the Fermi level at the conduction edge, counts O from ½O₂ and H from ½H₂ at rest, and has Kumagai and Oba's correction for a charge's images. A level (q/q′) is the Fermi level at which those charges tie. Levels are counted from the same method's conduction edge in the perfect cell, with its atoms at rest, so a negative one is in the gap and a positive one in the band. A site that has no such form, as one that traps nothing, has no value. From each method's conduction edge, 29 levels lay on average 0.57 eV higher in r²SCAN than in the RPA with G₀W₀'s edge, and 0.40 higher in HSE06 (19 and 14% of G₀W₀'s gap). DD-PBE0's and HISS's differed from the RPA's by 2 and 5% of it (root mean squares), though their gaps are 17% wider. In a larger sample r²SCAN's offset from the RPA was about 60% greater in Ga₂O₃ than in In-rich films, and HSE06's 35% (from seven and eight levels), so both probably understate a fall in levels with Ga. Shallow forms may ionise in a larger cell, and are commonest in films with little Ga. We found no measured thermodynamic level or formation energy of this defect in an amorphous film, so those and their trends with composition are unchecked. r²SCAN and HSE06 make H a shallow donor in crystalline ZnO, In₂O₃ and β-Ga₂O₃, as H or muonium is observed to be, while DD-PBE0 and HISS put its (+1/−1) level 0.3 eV under β-Ga₂O₃'s conduction edge. In dense amorphous InGaZnO₄ each method makes the lowest H⁺ stabler than the lowest H⁻ up to the conduction edge, in all eight cells, and in HSE06 no neutral atom was stable at any of 58 sites, as measured carriers and muons imply. A hydroxyl beside two trapped electrons, which was searched after that check, is stabler than the cell's lowest H⁺ at the edge in one of them in DD-PBE0 and HISS, and in none in r²SCAN or HSE06. With no bar set, H⁻'s filled level there (at the 50 or so sites where it stood out from the valence band) was on average 27% shallower in HSE06 than a measured state that grows with H but may be OH's, and 3 to 6% deeper in HISS and DD-PBE0. Five of hydrogen's harmonic wavenumbers in crystalline ZnO and In₂O₃ were 5.3% from measured ones in r²SCAN (root mean square, with the stretches' anharmonicity taken out), which just misses our bar of 5%. HSE06's gap of amorphous InGaZnO₄ is 21% under measured ones, and DD-PBE0's and HISS's are 8 to 9% over."], "members": [{"member": "cell 1, site 129", "r²SCAN": 0.99, "HSE06": 0.83, "DD-PBE0": 0.5, "HISS": 0.42, "HSE06, relaxed": 0.8}, {"member": "cell 1, site 131", "note": "Its trapped form is shallow in r²SCAN.", "r²SCAN": 1.05, "HSE06": 0.86, "DD-PBE0": 0.55, "HISS": 0.68, "HSE06, relaxed": 0.82}, {"member": "cell 1, site 141", "note": "Its trapped form is shallow in r²SCAN.", "r²SCAN": 0.42, "HSE06": 0.21, "DD-PBE0": -0.11, "HISS": -0.02, "HSE06, relaxed": 0.18}, {"member": "cell 1, site 148", "note": "Its trapped form is shallow in r²SCAN.", "r²SCAN": 1.16, "HSE06": 0.94, "DD-PBE0": 0.63, "HISS": 0.79, "HSE06, relaxed": 0.92}, {"member": "cell 2, site 101", "r²SCAN": 1.3, "HSE06": 1.14, "DD-PBE0": 0.81, "HISS": 0.68, "HSE06, relaxed": 1.13}, {"member": "cell 2, site 143", "r²SCAN": 1.59, "HSE06": 1.38, "DD-PBE0": 1.05, "HISS": 0.9, "HSE06, relaxed": 1.35}, {"member": "cell 2, site 79", "r²SCAN": 1.45, "HSE06": 1.26, "DD-PBE0": 0.94, "HISS": 0.82, "HSE06, relaxed": 1.24}, {"member": "cell 2, site 94", "note": "Its trapped form is shallow in r²SCAN.", "r²SCAN": 1.31, "HSE06": 1.12, "DD-PBE0": 0.8, "HISS": 0.84, "HSE06, relaxed": 1.09}, {"member": "cell 3, site 128", "note": "Its trapped form is shallow in r²SCAN.", "r²SCAN": 1.46, "HSE06": 1.28, "DD-PBE0": 0.96, "HISS": 0.94, "HSE06, relaxed": 1.25}, {"member": "cell 3, site 145", "note": "Its trapped form is shallow in r²SCAN.", "r²SCAN": 0.43, "HSE06": 0.16, "DD-PBE0": -0.16, "HSE06, relaxed": 0.13}, {"member": "cell 3, site 78", "note": "Its trapped form is shallow in r²SCAN.", "r²SCAN": 0.55, "HSE06": 0.29, "DD-PBE0": -0.03, "HISS": 0.0}, {"member": "cell 3, site 88", "note": "Its trapped form is shallow in r²SCAN.", "r²SCAN": 0.72, "HSE06": 0.46, "DD-PBE0": 0.14, "HISS": 0.01, "HSE06, relaxed": 0.43}, {"member": "cell 4, site 113", "r²SCAN": 0.78, "HSE06": 0.71, "DD-PBE0": 0.39, "HISS": 0.48, "HSE06, relaxed": 0.67}, {"member": "cell 4, site 115", "note": "Its trapped form is shallow in r²SCAN.", "r²SCAN": 0.86, "HSE06": 0.72, "DD-PBE0": 0.42, "HISS": 0.57, "HSE06, relaxed": 0.68}, {"member": "cell 4, site 76", "note": "Its trapped form is shallow in r²SCAN.", "r²SCAN": 1.06, "HSE06": 0.77, "HISS": 0.23, "HSE06, relaxed": 0.74}, {"member": "cell 4, site 79", "note": "Its trapped form is shallow in r²SCAN.", "r²SCAN": 0.63, "HSE06": 0.44, "DD-PBE0": 0.13, "HISS": 0.23, "HSE06, relaxed": 0.41}, {"member": "cell 5, site 104", "note": "Its trapped form is shallow in r²SCAN.", "r²SCAN": 1.03, "HSE06": 0.92, "DD-PBE0": 0.62, "HISS": 0.83, "HSE06, relaxed": 0.9}, {"member": "cell 5, site 147", "r²SCAN": 0.93, "HSE06": 0.74, "DD-PBE0": 0.4, "HISS": 0.2, "HSE06, relaxed": 0.71}, {"member": "cell 5, site 81", "r²SCAN": 0.88, "HSE06": 0.76, "DD-PBE0": 0.43, "HISS": 0.22, "HSE06, relaxed": 0.73}, {"member": "cell 5, site 98", "note": "Its trapped form is shallow in r²SCAN.", "r²SCAN": 0.67, "HSE06": 0.49, "DD-PBE0": 0.19, "HISS": 0.2}, {"member": "cell 6, site 103", "r²SCAN": 0.87, "HSE06": 0.69, "DD-PBE0": 0.37, "HISS": 0.26}, {"member": "cell 6, site 120", "note": "Its trapped form is shallow in r²SCAN.", "r²SCAN": 0.71, "HSE06": 0.5, "DD-PBE0": 0.2, "HISS": 0.4, "HSE06, relaxed": 0.48}, {"member": "cell 6, site 72", "note": "Its trapped form is shallow in r²SCAN.", "r²SCAN": 0.96, "HSE06": 0.79, "DD-PBE0": 0.48, "HISS": 0.52, "HSE06, relaxed": 0.76}, {"member": "cell 6, site 99", "r²SCAN": 0.69, "HSE06": 0.56, "DD-PBE0": 0.23, "HISS": 0.06, "HSE06, relaxed": 0.54}]}, {"quantity": "the level (+1/−1) from the conduction edge with H⁻ alone at −1, in eV", "methods_and_checks": ["Plane-wave PAW DFT, in periodic amorphous cells of about 72 metal atoms that a learned potential quenched and r²SCAN relaxed. r²SCAN found the structures, and the hybrids are single points there. DD-PBE0 has 1/ε∞ of exact exchange, and HISS is a double range-separated hybrid. \"HSE06, relaxed\" is no single point, but has each structure converged again in HSE06. At each charge DFT relaxed starting structures about the site, and for a full shell that stayed there a learned potential proposed more. The lowest form at the site was taken, which needn't be the lowest in the cell. Where hops were searched, it then settled, step by step, into any lower minimum that it reaches with its electrons kept, either over less than 0.2 eV or, if that minimum is no hop away, by a way no higher than its lowest hop. Values are for the settled form unless they say otherwise. H was searched throughout one sphere, of radius 3.5 Å about an O, so its forms lie at different places. At +1 it's a hydroxyl. At −1 it was searched as H⁻ on metal, and separately as a hydroxyl beside two electrons that metals trap within 4.2 Å of the H, and a level takes the lower of those in each method unless it says otherwise. That second search mostly began by drawing two metals together as the O between them made way. It had no learned potential, hops or settling, so how fast its form arises is unknown, and charge 0 wasn't started from it. A formation energy has the Fermi level at the conduction edge, counts O from ½O₂ and H from ½H₂ at rest, and has Kumagai and Oba's correction for a charge's images. A level (q/q′) is the Fermi level at which those charges tie. Levels are counted from the same method's conduction edge in the perfect cell, with its atoms at rest, so a negative one is in the gap and a positive one in the band. A site that has no such form, as one that traps nothing, has no value. From each method's conduction edge, 29 levels lay on average 0.57 eV higher in r²SCAN than in the RPA with G₀W₀'s edge, and 0.40 higher in HSE06 (19 and 14% of G₀W₀'s gap). DD-PBE0's and HISS's differed from the RPA's by 2 and 5% of it (root mean squares), though their gaps are 17% wider. In a larger sample r²SCAN's offset from the RPA was about 60% greater in Ga₂O₃ than in In-rich films, and HSE06's 35% (from seven and eight levels), so both probably understate a fall in levels with Ga. Shallow forms may ionise in a larger cell, and are commonest in films with little Ga. We found no measured thermodynamic level or formation energy of this defect in an amorphous film, so those and their trends with composition are unchecked. r²SCAN and HSE06 make H a shallow donor in crystalline ZnO, In₂O₃ and β-Ga₂O₃, as H or muonium is observed to be, while DD-PBE0 and HISS put its (+1/−1) level 0.3 eV under β-Ga₂O₃'s conduction edge. In dense amorphous InGaZnO₄ each method makes the lowest H⁺ stabler than the lowest H⁻ up to the conduction edge, in all eight cells, and in HSE06 no neutral atom was stable at any of 58 sites, as measured carriers and muons imply. A hydroxyl beside two trapped electrons, which was searched after that check, is stabler than the cell's lowest H⁺ at the edge in one of them in DD-PBE0 and HISS, and in none in r²SCAN or HSE06. With no bar set, H⁻'s filled level there (at the 50 or so sites where it stood out from the valence band) was on average 27% shallower in HSE06 than a measured state that grows with H but may be OH's, and 3 to 6% deeper in HISS and DD-PBE0. Five of hydrogen's harmonic wavenumbers in crystalline ZnO and In₂O₃ were 5.3% from measured ones in r²SCAN (root mean square, with the stretches' anharmonicity taken out), which just misses our bar of 5%. HSE06's gap of amorphous InGaZnO₄ is 21% under measured ones, and DD-PBE0's and HISS's are 8 to 9% over."], "members": [{"member": "cell 1, site 129", "r²SCAN": 1.12, "HSE06": 0.96, "DD-PBE0": 0.64, "HISS": 0.63, "HSE06, relaxed": 0.93}, {"member": "cell 1, site 131", "r²SCAN": 1.06, "HSE06": 0.93, "DD-PBE0": 0.62, "HISS": 0.66, "HSE06, relaxed": 0.92}, {"member": "cell 1, site 141", "r²SCAN": 1.54, "HSE06": 1.37, "DD-PBE0": 1.05, "HISS": 1.03, "HSE06, relaxed": 1.35}, {"member": "cell 1, site 148", "r²SCAN": 1.47, "HSE06": 1.33, "DD-PBE0": 1.01, "HISS": 1.04, "HSE06, relaxed": 1.3}, {"member": "cell 2, site 101", "r²SCAN": 1.18, "HSE06": 1.02, "DD-PBE0": 0.71, "HISS": 0.68, "HSE06, relaxed": 1.01}, {"member": "cell 2, site 143", "r²SCAN": 1.21, "HSE06": 1.02, "DD-PBE0": 0.7, "HISS": 0.67, "HSE06, relaxed": 1.0}, {"member": "cell 2, site 79", "r²SCAN": 1.31, "HSE06": 1.16, "DD-PBE0": 0.84, "HISS": 0.81, "HSE06, relaxed": 1.14}, {"member": "cell 2, site 94", "r²SCAN": 1.36, "HSE06": 1.28, "DD-PBE0": 0.97, "HISS": 1.03, "HSE06, relaxed": 1.26}, {"member": "cell 3, site 128", "r²SCAN": 1.3, "HSE06": 1.12, "DD-PBE0": 0.8, "HISS": 0.71, "HSE06, relaxed": 1.09}, {"member": "cell 3, site 145", "r²SCAN": 0.72, "HSE06": 0.51, "DD-PBE0": 0.19, "HISS": 0.14, "HSE06, relaxed": 0.48}, {"member": "cell 3, site 78", "r²SCAN": 1.12, "HSE06": 0.96, "DD-PBE0": 0.64, "HISS": 0.61, "HSE06, relaxed": 0.94}, {"member": "cell 3, site 88", "r²SCAN": 1.22, "HSE06": 1.08, "DD-PBE0": 0.77, "HISS": 0.75, "HSE06, relaxed": 1.06}, {"member": "cell 4, site 113", "r²SCAN": 1.18, "HSE06": 1.04, "DD-PBE0": 0.72, "HISS": 0.7, "HSE06, relaxed": 1.01}, {"member": "cell 4, site 115", "r²SCAN": 1.23, "HSE06": 1.09, "DD-PBE0": 0.77, "HISS": 0.77, "HSE06, relaxed": 1.06}, {"member": "cell 4, site 76", "r²SCAN": 1.06, "HSE06": 0.87, "DD-PBE0": 0.56, "HISS": 0.5, "HSE06, relaxed": 0.84}, {"member": "cell 4, site 79", "r²SCAN": 0.88, "HSE06": 0.73, "DD-PBE0": 0.42, "HISS": 0.43, "HSE06, relaxed": 0.71}, {"member": "cell 5, site 104", "r²SCAN": 1.31, "HSE06": 1.16, "DD-PBE0": 0.84, "HISS": 0.77, "HSE06, relaxed": 1.13}, {"member": "cell 5, site 147", "HSE06": 0.79, "DD-PBE0": 0.47, "HISS": 0.37, "HSE06, relaxed": 0.76}, {"member": "cell 5, site 81", "r²SCAN": 0.81, "HSE06": 0.69, "DD-PBE0": 0.37, "HSE06, relaxed": 0.66}, {"member": "cell 5, site 98", "r²SCAN": 0.94, "HSE06": 0.76, "DD-PBE0": 0.43, "HSE06, relaxed": 0.73}, {"member": "cell 6, site 103", "r²SCAN": 0.91, "HSE06": 0.73, "DD-PBE0": 0.41}, {"member": "cell 6, site 120", "r²SCAN": 1.13, "HSE06": 0.98, "DD-PBE0": 0.66, "HISS": 0.59, "HSE06, relaxed": 0.96}, {"member": "cell 6, site 72", "r²SCAN": 1.43, "HSE06": 1.24, "DD-PBE0": 0.93, "HISS": 0.85, "HSE06, relaxed": 1.23}, {"member": "cell 6, site 99", "r²SCAN": 0.92, "HSE06": 0.74, "DD-PBE0": 0.42, "HSE06, relaxed": 0.71}]}, {"quantity": "the formation energy at charge −1 with H⁻ alone, in eV", "methods_and_checks": ["Plane-wave PAW DFT, in periodic amorphous cells of about 72 metal atoms that a learned potential quenched and r²SCAN relaxed. r²SCAN found the structures, and the hybrids are single points there. DD-PBE0 has 1/ε∞ of exact exchange, and HISS is a double range-separated hybrid. \"HSE06, relaxed\" is no single point, but has each structure converged again in HSE06. At each charge DFT relaxed starting structures about the site, and for a full shell that stayed there a learned potential proposed more. The lowest form at the site was taken, which needn't be the lowest in the cell. Where hops were searched, it then settled, step by step, into any lower minimum that it reaches with its electrons kept, either over less than 0.2 eV or, if that minimum is no hop away, by a way no higher than its lowest hop. Values are for the settled form unless they say otherwise. H was searched throughout one sphere, of radius 3.5 Å about an O, so its forms lie at different places. At +1 it's a hydroxyl. At −1 it was searched as H⁻ on metal, and separately as a hydroxyl beside two electrons that metals trap within 4.2 Å of the H, and a level takes the lower of those in each method unless it says otherwise. That second search mostly began by drawing two metals together as the O between them made way. It had no learned potential, hops or settling, so how fast its form arises is unknown, and charge 0 wasn't started from it. A formation energy has the Fermi level at the conduction edge, counts O from ½O₂ and H from ½H₂ at rest, and has Kumagai and Oba's correction for a charge's images. A level (q/q′) is the Fermi level at which those charges tie. Levels are counted from the same method's conduction edge in the perfect cell, with its atoms at rest, so a negative one is in the gap and a positive one in the band. A site that has no such form, as one that traps nothing, has no value. From each method's conduction edge, 29 levels lay on average 0.57 eV higher in r²SCAN than in the RPA with G₀W₀'s edge, and 0.40 higher in HSE06 (19 and 14% of G₀W₀'s gap). DD-PBE0's and HISS's differed from the RPA's by 2 and 5% of it (root mean squares), though their gaps are 17% wider. In a larger sample r²SCAN's offset from the RPA was about 60% greater in Ga₂O₃ than in In-rich films, and HSE06's 35% (from seven and eight levels), so both probably understate a fall in levels with Ga. Shallow forms may ionise in a larger cell, and are commonest in films with little Ga. We found no measured thermodynamic level or formation energy of this defect in an amorphous film, so those and their trends with composition are unchecked. r²SCAN and HSE06 make H a shallow donor in crystalline ZnO, In₂O₃ and β-Ga₂O₃, as H or muonium is observed to be, while DD-PBE0 and HISS put its (+1/−1) level 0.3 eV under β-Ga₂O₃'s conduction edge. In dense amorphous InGaZnO₄ each method makes the lowest H⁺ stabler than the lowest H⁻ up to the conduction edge, in all eight cells, and in HSE06 no neutral atom was stable at any of 58 sites, as measured carriers and muons imply. A hydroxyl beside two trapped electrons, which was searched after that check, is stabler than the cell's lowest H⁺ at the edge in one of them in DD-PBE0 and HISS, and in none in r²SCAN or HSE06. With no bar set, H⁻'s filled level there (at the 50 or so sites where it stood out from the valence band) was on average 27% shallower in HSE06 than a measured state that grows with H but may be OH's, and 3 to 6% deeper in HISS and DD-PBE0. Five of hydrogen's harmonic wavenumbers in crystalline ZnO and In₂O₃ were 5.3% from measured ones in r²SCAN (root mean square, with the stretches' anharmonicity taken out), which just misses our bar of 5%. HSE06's gap of amorphous InGaZnO₄ is 21% under measured ones, and DD-PBE0's and HISS's are 8 to 9% over."], "members": [{"member": "cell 1, site 129", "note": "Its own metals are InZn.", "r²SCAN": 0.99, "HSE06": 0.83, "DD-PBE0": 0.5, "HISS": 0.42, "HSE06, relaxed": 0.8}, {"member": "cell 1, site 131", "note": "Its own metals are Zn2.", "r²SCAN": 1.17, "HSE06": 1.04, "DD-PBE0": 0.72, "HISS": 0.68, "HSE06, relaxed": 1.02}, {"member": "cell 1, site 141", "note": "Its own metals are Zn2.", "r²SCAN": 1.57, "HSE06": 1.45, "DD-PBE0": 1.13, "HISS": 1.12, "HSE06, relaxed": 1.43}, {"member": "cell 1, site 148", "note": "Its own metals are Zn2.", "r²SCAN": 1.57, "HSE06": 1.43, "DD-PBE0": 1.11, "HISS": 1.08, "HSE06, relaxed": 1.4}, {"member": "cell 2, site 101", "note": "Its own metals are Zn2.", "r²SCAN": 1.3, "HSE06": 1.14, "DD-PBE0": 0.81, "HISS": 0.68, "HSE06, relaxed": 1.13}, {"member": "cell 2, site 143", "note": "Its own metals are Zn2.", "r²SCAN": 1.59, "HSE06": 1.38, "DD-PBE0": 1.05, "HISS": 0.9, "HSE06, relaxed": 1.35}, {"member": "cell 2, site 79", "note": "Its own metals are Zn2.", "r²SCAN": 1.45, "HSE06": 1.26, "DD-PBE0": 0.94, "HISS": 0.82, "HSE06, relaxed": 1.24}, {"member": "cell 2, site 94", "note": "Its own metals are Zn2.", "r²SCAN": 1.61, "HSE06": 1.53, "DD-PBE0": 1.22, "HISS": 1.25, "HSE06, relaxed": 1.52}, {"member": "cell 3, site 128", "note": "Its own metals are InZn.", "r²SCAN": 1.66, "HSE06": 1.52, "DD-PBE0": 1.19, "HISS": 1.1, "HSE06, relaxed": 1.49}, {"member": "cell 3, site 145", "note": "Its own metals are Zn2.", "r²SCAN": 0.53, "HSE06": 0.26, "DD-PBE0": -0.07, "HSE06, relaxed": 0.22}, {"member": "cell 3, site 78", "note": "Its own metals are Zn3.", "r²SCAN": 1.23, "HSE06": 1.07, "DD-PBE0": 0.75, "HISS": 0.67, "HSE06, relaxed": 1.04}, {"member": "cell 3, site 88", "note": "Its own metals are Zn3.", "r²SCAN": 1.19, "HSE06": 1.01, "DD-PBE0": 0.68, "HISS": 0.56, "HSE06, relaxed": 0.99}, {"member": "cell 4, site 113", "note": "Its own metals are Zn3.", "r²SCAN": 1.18, "HSE06": 1.05, "DD-PBE0": 0.73, "HISS": 0.6, "HSE06, relaxed": 1.02}, {"member": "cell 4, site 115", "note": "Its own metals are Zn2.", "r²SCAN": 1.22, "HSE06": 1.08, "DD-PBE0": 0.76, "HISS": 0.65, "HSE06, relaxed": 1.05}, {"member": "cell 4, site 76", "note": "Its own metals are Zn3.", "r²SCAN": 1.33, "HSE06": 1.14, "DD-PBE0": 0.82, "HISS": 0.7, "HSE06, relaxed": 1.12}, {"member": "cell 4, site 79", "note": "Its own metals are InZn2.", "r²SCAN": 0.82, "HSE06": 0.66, "HISS": 0.23, "HSE06, relaxed": 0.64}, {"member": "cell 5, site 104", "note": "Its own metals are InZn.", "r²SCAN": 1.48, "HSE06": 1.33, "DD-PBE0": 1.01, "HISS": 0.87, "HSE06, relaxed": 1.3}, {"member": "cell 5, site 147", "note": "Its own metals are In.", "r²SCAN": 0.93, "HSE06": 0.74, "DD-PBE0": 0.4, "HISS": 0.2, "HSE06, relaxed": 0.71}, {"member": "cell 5, site 81", "note": "Its own metals are Zn3.", "r²SCAN": 0.88, "HSE06": 0.76, "DD-PBE0": 0.43, "HISS": 0.22, "HSE06, relaxed": 0.73}, {"member": "cell 5, site 98", "note": "Its own metals are In.", "r²SCAN": 0.94, "HSE06": 0.74, "DD-PBE0": 0.41, "HISS": 0.2, "HSE06, relaxed": 0.71}, {"member": "cell 6, site 103", "note": "Its own metals are Zn2.", "r²SCAN": 0.87, "HSE06": 0.69, "DD-PBE0": 0.37, "HISS": 0.26}, {"member": "cell 6, site 120", "note": "Its own metals are Zn3.", "r²SCAN": 1.3, "HSE06": 1.13, "DD-PBE0": 0.8, "HISS": 0.58, "HSE06, relaxed": 1.11}, {"member": "cell 6, site 72", "note": "Its own metals are InZn.", "r²SCAN": 1.64, "HSE06": 1.48, "DD-PBE0": 1.16, "HISS": 1.06, "HSE06, relaxed": 1.46}, {"member": "cell 6, site 99", "note": "Its own metals are Zn2.", "r²SCAN": 0.69, "HSE06": 0.56, "DD-PBE0": 0.23, "HISS": 0.06, "HSE06, relaxed": 0.54}]}, {"quantity": "the energy at charge −1 of the hydroxyl beside trapped electrons, over H⁻'s, in eV", "methods_and_checks": ["Plane-wave PAW DFT, in periodic amorphous cells of about 72 metal atoms that a learned potential quenched and r²SCAN relaxed. r²SCAN found the structures, and the hybrids are single points there. DD-PBE0 has 1/ε∞ of exact exchange, and HISS is a double range-separated hybrid. \"HSE06, relaxed\" is no single point, but has each structure converged again in HSE06. At each charge DFT relaxed starting structures about the site, and for a full shell that stayed there a learned potential proposed more. The lowest form at the site was taken, which needn't be the lowest in the cell. Where hops were searched, it then settled, step by step, into any lower minimum that it reaches with its electrons kept, either over less than 0.2 eV or, if that minimum is no hop away, by a way no higher than its lowest hop. Values are for the settled form unless they say otherwise. H was searched throughout one sphere, of radius 3.5 Å about an O, so its forms lie at different places. At +1 it's a hydroxyl. At −1 it was searched as H⁻ on metal, and separately as a hydroxyl beside two electrons that metals trap within 4.2 Å of the H, and a level takes the lower of those in each method unless it says otherwise. That second search mostly began by drawing two metals together as the O between them made way. It had no learned potential, hops or settling, so how fast its form arises is unknown, and charge 0 wasn't started from it. A formation energy has the Fermi level at the conduction edge, counts O from ½O₂ and H from ½H₂ at rest, and has Kumagai and Oba's correction for a charge's images. A level (q/q′) is the Fermi level at which those charges tie. Levels are counted from the same method's conduction edge in the perfect cell, with its atoms at rest, so a negative one is in the gap and a positive one in the band. A site that has no such form, as one that traps nothing, has no value. From each method's conduction edge, 29 levels lay on average 0.57 eV higher in r²SCAN than in the RPA with G₀W₀'s edge, and 0.40 higher in HSE06 (19 and 14% of G₀W₀'s gap). DD-PBE0's and HISS's differed from the RPA's by 2 and 5% of it (root mean squares), though their gaps are 17% wider. In a larger sample r²SCAN's offset from the RPA was about 60% greater in Ga₂O₃ than in In-rich films, and HSE06's 35% (from seven and eight levels), so both probably understate a fall in levels with Ga. Shallow forms may ionise in a larger cell, and are commonest in films with little Ga. We found no measured thermodynamic level or formation energy of this defect in an amorphous film, so those and their trends with composition are unchecked. r²SCAN and HSE06 make H a shallow donor in crystalline ZnO, In₂O₃ and β-Ga₂O₃, as H or muonium is observed to be, while DD-PBE0 and HISS put its (+1/−1) level 0.3 eV under β-Ga₂O₃'s conduction edge. In dense amorphous InGaZnO₄ each method makes the lowest H⁺ stabler than the lowest H⁻ up to the conduction edge, in all eight cells, and in HSE06 no neutral atom was stable at any of 58 sites, as measured carriers and muons imply. A hydroxyl beside two trapped electrons, which was searched after that check, is stabler than the cell's lowest H⁺ at the edge in one of them in DD-PBE0 and HISS, and in none in r²SCAN or HSE06. With no bar set, H⁻'s filled level there (at the 50 or so sites where it stood out from the valence band) was on average 27% shallower in HSE06 than a measured state that grows with H but may be OH's, and 3 to 6% deeper in HISS and DD-PBE0. Five of hydrogen's harmonic wavenumbers in crystalline ZnO and In₂O₃ were 5.3% from measured ones in r²SCAN (root mean square, with the stretches' anharmonicity taken out), which just misses our bar of 5%. HSE06's gap of amorphous InGaZnO₄ is 21% under measured ones, and DD-PBE0's and HISS's are 8 to 9% over."], "members": [{"member": "cell 1, site 129", "r²SCAN": 0.12, "HSE06": 0.06, "DD-PBE0": 0.07, "HISS": 0.21, "HSE06, relaxed": 0.05}, {"member": "cell 1, site 131", "note": "Its trapped form is shallow in r²SCAN.", "r²SCAN": -0.12, "HSE06": -0.18, "DD-PBE0": -0.17, "HISS": 0.05, "HSE06, relaxed": -0.2}, {"member": "cell 1, site 141", "note": "Its trapped form is shallow in r²SCAN.", "r²SCAN": -1.16, "HSE06": -1.25, "DD-PBE0": -1.24, "HISS": -1.14, "HSE06, relaxed": -1.25}, {"member": "cell 1, site 148", "note": "Its trapped form is shallow in r²SCAN.", "r²SCAN": -0.41, "HSE06": -0.5, "DD-PBE0": -0.48, "HISS": -0.28, "HSE06, relaxed": -0.48}, {"member": "cell 2, site 101", "note": "Its trapped form is shallow in r²SCAN.", "r²SCAN": 0.78, "HSE06": 0.84, "DD-PBE0": 0.86, "HISS": 1.18, "HSE06, relaxed": 0.84}, {"member": "cell 2, site 143", "note": "Its trapped form is shallow in r²SCAN.", "r²SCAN": 0.13, "HSE06": 0.22, "DD-PBE0": 0.28, "HISS": 0.68, "HSE06, relaxed": 0.17}, {"member": "cell 2, site 79", "note": "Its trapped form is shallow in r²SCAN.", "r²SCAN": 0.25, "HSE06": 0.23, "DD-PBE0": 0.25, "HISS": 0.47, "HSE06, relaxed": 0.22}, {"member": "cell 2, site 94", "note": "Its trapped form is shallow in r²SCAN.", "r²SCAN": -0.3, "HSE06": -0.42, "DD-PBE0": -0.41, "HISS": -0.41, "HSE06, relaxed": -0.43}, {"member": "cell 3, site 128", "note": "Its trapped form is shallow in r²SCAN.", "r²SCAN": -0.2, "HSE06": -0.24, "DD-PBE0": -0.24, "HISS": -0.16, "HSE06, relaxed": -0.24}, {"member": "cell 3, site 145", "note": "Its trapped form is shallow in r²SCAN.", "r²SCAN": -0.1, "HSE06": -0.09, "DD-PBE0": -0.09, "HISS": 0.08, "HSE06, relaxed": -0.09}, {"member": "cell 3, site 78", "note": "Its trapped form is shallow in r²SCAN.", "r²SCAN": -0.68, "HSE06": -0.78, "DD-PBE0": -0.78, "HISS": -0.66, "HSE06, relaxed": -0.77}, {"member": "cell 3, site 88", "note": "Its trapped form is shallow in r²SCAN.", "r²SCAN": -0.47, "HSE06": -0.55, "DD-PBE0": -0.55, "HISS": -0.55, "HSE06, relaxed": -0.55}, {"member": "cell 4, site 113", "r²SCAN": -0.4, "HISS": -0.12, "HSE06, relaxed": -0.35}, {"member": "cell 4, site 115", "note": "Its trapped form is shallow in r²SCAN.", "r²SCAN": -0.36, "HSE06": -0.36, "HISS": -0.08, "HSE06, relaxed": -0.37}, {"member": "cell 4, site 76", "note": "Its trapped form is shallow in r²SCAN.", "r²SCAN": -0.26, "HSE06": -0.37, "DD-PBE0": -0.37, "HISS": -0.47, "HSE06, relaxed": -0.37}, {"member": "cell 4, site 79", "note": "Its trapped form is shallow in r²SCAN.", "r²SCAN": -0.19, "HSE06": -0.22, "DD-PBE0": -0.21, "HISS": 0.0, "HSE06, relaxed": -0.23}, {"member": "cell 5, site 104", "note": "Its trapped form is shallow in r²SCAN.", "HSE06": -0.41, "DD-PBE0": -0.38, "HISS": -0.04, "HSE06, relaxed": -0.41}, {"member": "cell 5, site 147", "r²SCAN": 0.22, "HSE06": 0.24, "DD-PBE0": 0.25, "HISS": 0.43, "HSE06, relaxed": 0.24}, {"member": "cell 5, site 81", "note": "Its trapped form is shallow in r²SCAN.", "r²SCAN": 0.43, "HSE06": 0.29, "DD-PBE0": 0.3, "HISS": 0.36, "HSE06, relaxed": 0.29}, {"member": "cell 5, site 98", "note": "Its trapped form is shallow in r²SCAN.", "HSE06": -0.25, "DD-PBE0": -0.22, "HISS": 0.02}, {"member": "cell 6, site 103", "note": "Its trapped form is shallow in r²SCAN.", "r²SCAN": 0.2, "HSE06": 0.15, "DD-PBE0": 0.17}, {"member": "cell 6, site 120", "note": "Its trapped form is shallow in r²SCAN.", "r²SCAN": -0.59, "HSE06": -0.62, "DD-PBE0": -0.6, "HISS": -0.18, "HSE06, relaxed": -0.63}, {"member": "cell 6, site 72", "note": "Its trapped form is shallow in r²SCAN.", "r²SCAN": -0.68, "HSE06": -0.69, "DD-PBE0": -0.68, "HISS": -0.53, "HSE06, relaxed": -0.7}, {"member": "cell 6, site 99", "note": "Its trapped form is shallow in r²SCAN.", "r²SCAN": 0.06, "HSE06": 0.03, "DD-PBE0": 0.05, "HSE06, relaxed": 0.0}]}, {"quantity": "the barrier of the lowest hop found at charge +1 (the proton moves to another O), in eV"}, {"quantity": "the barrier of the lowest hop found at charge −1 (H moves among the metals), in eV"}, {"quantity": "the barrier of the lowest hop found at charge −1 (from H on metal to a hydroxyl), in eV"}]}